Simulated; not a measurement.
{"formula": "CsRb5ZnFeO5", "space_group": "Cm", "property": "magnetic ground state among collinear orders", "method": {"name": "r²SCAN+U (U = 2.5 eV on Fe)", "program": "dft", "known_error": "On oxides and halides with a U in our tests, it told rightly whether a magnet has a net moment or is an antiferromagnet in 158 of 184, missed measured ordered moments by 0.3 μB on average, and gave an order to 10 of 11 that really have none. Its competing phases and elements may have used any of our builds. Put on one zero, their energies agreed within 0.13 meV per atom in nine of ten, but about one magnetic run in fifty ended in another state."}, "notes": ["The moments are spins alone, and a site's is that within a sphere whose radius is about 0.4 of its atom's shortest bond.", "A label such as O1 counts that element's sites, in the structure's order.", "In our tests on oxides, the gap in r²SCAN with a U missed measured ones by 0.5 eV on average, and was about as often too wide as too narrow."], "caution": "Some of these results are doubtful; see the notes after them.", "structure": {"cell": {"a": 7.145, "b": 11.93, "c": 6.926, "beta": 93.06}, "sites": [["Cs", "2a", 0, 0, 0], ["Rb", "2a", 0.3034, 0, 0.6193], ["Rb", "4b", 0.1547, 0.286, 0.7945], ["Rb", "4b", 0.1665, 0.2632, 0.3041], ["Zn", "2a", 0.8514, 0, 0.4988], ["Fe", "2a", 0.4541, 0, 0.1286], ["O", "2a", 0.6093, 0, 0.3615], ["O", "4b", 0.3627, 0.1351, 0.0242], ["O", "4b", 0.4602, 0.3624, 0.5676]], "relaxed_in": "r²SCAN+U (U = 2.5 eV on Fe)", "starting_structure": "a calculated one from the Open Quantum Materials Database"}, "values": {"magnetic_order": "antiferromagnetic", "kind_of_order_is_decided_in_this_method": true, "net_moment_μB_per_formula_unit": 0.0, "site_moments_μB": {"Fe": [3.23, -3.23], "O1": [0.09, -0.09], "O2": [0.12, -0.12]}, "list_of_orders": [{"order": "the ground state's order (spins opposed in none of the Fe–Fe pairs at 6.93 Å and half at 6.95 Å)", "energy_meV_per_magnetic_atom": -0.7}, {"order": "spins opposed in all of the Fe–Fe pairs at 6.93 Å and half at 6.95 Å", "energy_meV_per_magnetic_atom": -0.7}, {"order": "spins opposed in none of the Fe–Fe pairs at 6.93 Å and all at 6.95 Å", "energy_meV_per_magnetic_atom": -0.1}, {"order": "parallel spins", "energy_meV_per_magnetic_atom": 0}]}, "ground_state": {"method": "r²SCAN+U", "program": "dft", "energy_above_hull_meV_per_atom": 0}, "notes_on_the_results": {"notes": ["By their coarse meshes of k-points, the list's energies can be several meV off.", "The lowest orders that were compared lie within 1 meV per magnetic atom of each other, so in this method the crystal would order only below about 10 K, if at all, unless other pairs of spins couple more strongly.", "Spins are parallel out to 6.93 Å, and opposed in half of the Fe–Fe pairs at 6.95 Å and in all at 7.15 Å. The spins form alternating (110) layers, 6.1 Å apart. With its spins parallel, the net moment is 4.00 μB per formula unit, which counts the spin outside the spheres too.", "This is the lowest state found from seven collinear starts. The list's distances and energies, per Fe, are from rougher runs with fewer k-points, on the structure relaxed from parallel spins. With the full k-points, and relaxed only where that promised a gain, this state lies 0.7 meV per Fe below parallel spins. Relaxing this order promised next to no gain, so its structure is the one to which the parallel start relaxed. The list leaves out further states, from +0.1 up.", "The electrons with a U may settle in several states, and this is the lowest that a search found in this cell."]}}